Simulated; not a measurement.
{"formula": "CH4LiN3", "space_group": "P2_1/c", "property": "phonon spectrum", "method": {"name": "harmonic phonons by finite displacements in r²SCAN+rVV10", "program": "The DFT code for the forces and phonopy 4.13 for the interpolation, with our own scripts for the force constants and sums", "known_error": "In our tests of r²SCAN on insulators without moments, the highest optical frequency at Γ, without any longitudinal shift, was typically 1.3% from the measured one (91 crystals) and the entropy at 298 K 1.2% (62), with nine in ten within about 6 and 4%, but one soft polar mode was 30% too low."}, "notes": ["The force constants are from frozen waves at 10 distinct wavevectors, on a superlattice that is at least 14 Å across.", "The LO–TO splitting is from Born charges and ε∞ found by perturbation theory with r²SCAN.", "The optical frequencies at Γ are without the shift of the longitudinal modes.", "The sums over the modes are given whether or not the crystal survives to each temperature, and leave out anharmonicity and thermal expansion.", "An instability between the calculated wavevectors could be missed, as could a weak one to a uniform strain.", "The Debye temperature is that of a Debye spectrum with the same mean frequency, and can lie far from the usual one, which rests on the sound waves.", "The dispersion's lines are in the reciprocal axes of the conventional cell, and run from Γ up to the wave that doubles the primitive cell. A point with * is interpolated, which is least sure for the lowest branches, and can make a real mode imaginary. At ζ = 0 the longitudinal modes have their shift for that direction. Only the lowest and the highest modes are listed, and … stands for the rest.", "Wavevectors q are in the reciprocal axes of the conventional cell.", "The remaining notes are on the crystal's structure and ground state.", "The gap in r²SCAN+rVV10 is typically 20 to 30% too narrow, by our tests."], "structure": {"cell": {"a": 7.145, "b": 4.473, "c": 8.98, "beta": 102.9}, "sites": [["Li", "4e", 0.1498, 0.1202, 0.4806], ["C", "4e", 0.2502, 0.6297, 0.699], ["N", "4e", 0.1184, 0.6593, 0.1554], ["N", "4e", 0.3136, 0.0131, 0.0803], ["N", "4e", 0.3194, 0.5487, 0.8437], ["H", "4e", 0.0889, 0.565, 0.251], ["H", "4e", 0.3163, 0.631, 0.4912], ["H", "4e", 0.4244, 0.1075, 0.3493], ["H", "4e", 0.4389, 0.1284, 0.1151]], "relaxed_in": "r²SCAN+rVV10", "starting_structure": "a measured one from the Crystallography Open Database"}, "values": {"has_imaginary_modes": false, "highest_frequency_cm-1": 3472, "optical_frequencies_at_gamma_cm-1": [110, 110, 116, 123, 144, 152, 153, 169, 183, 184, 202, 208, 208, 209, 217, 221, 243, 253, 254, 261, 274, 383, 394, 404, 414, 419, 420, 421, 424, 460, 471, 498, 510, 581, 586, 588, 590, 592, 602, 631, 632, 635, 640, 661, 672, 715, 721, 757, 761, 765, 768, 808, 821, 824, 824, 840, 855, 893, 903, 939, 955, 987, 996, 997, 1013, 1187, 1190, 1202, 1213, 1235, 1240, 1245, 1248, 1266, 1276, 1284, 1288, 1456, 1468, 1488, 1513, 1584, 1588, 1589, 1620, 1645, 1647, 1704, 1704, 3155, 3162, 3186, 3188, 3400, 3403, 3410, 3417, 3445, 3445, 3447, 3447, 3468, 3468, 3471, 3471], "highest_longitudinal_frequency_at_gamma_cm-1": 3472, "frequencies_at_zone_boundary_cm-1": {"q = (1/2, 0, 0)": [58, 76, 86, 93, 103, 121, 126, 138, 159, 162, 167, 174, 177, 184, 195, 214, 220, 221, 222, 238, 255, 256, 261, 262, 383, 394, 405, 415, 421, 424, 425, 428, 461, 483, 496, 520, 581, 585, 586, 594, 604, 612, 617, 631, 632, 642, 682, 683, 727, 733, 747, 752, 765, 768, 792, 797, 832, 832, 850, 860, 895, 914, 940, 942, 991, 994, 994, 1013, 1188, 1191, 1205, 1206, 1230, 1252, 1257, 1262, 1264, 1272, 1281, 1289, 1471, 1474, 1480, 1509, 1590, 1603, 1605, 1606, 1646, 1650, 1704, 1704, 3156, 3162, 3185, 3187, 3400, 3404, 3409, 3427, 3445, 3445, 3447, 3448, 3468, 3468, 3471, 3472], "q = (0, 0, 1/2)": [63, 63, 77, 77, 120, 120, 133, 133, 164, 164, 171, 171, 183, 183, 203, 203, 217, 217, 230, 230, 248, 248, 269, 269, 388, 388, 411, 411, 419, 419, 425, 425, 478, 478, 507, 507, 576, 576, 594, 594, 602, 602, 629, 629, 643, 643, 666, 666, 717, 717, 758, 758, 769, 769, 813, 813, 827, 827, 850, 850, 898, 898, 949, 949, 993, 993, 1008, 1008, 1193, 1193, 1203, 1203, 1237, 1237, 1257, 1257, 1266, 1266, 1295, 1295, 1462, 1462, 1511, 1511, 1587, 1587, 1618, 1618, 1647, 1647, 1704, 1704, 3175, 3175, 3186, 3186, 3401, 3401, 3416, 3416, 3445, 3445, 3447, 3447, 3468, 3468, 3471, 3471], "q = (1/2, 0, 1/2)": [90, 90, 91, 91, 117, 117, 122, 122, 157, 157, 172, 172, 184, 184, 200, 200, 220, 220, 231, 231, 253, 253, 259, 259, 388, 388, 410, 410, 421, 421, 435, 435, 463, 463, 510, 510, 579, 579, 598, 598, 605, 605, 626, 626, 635, 635, 684, 684, 726, 726, 750, 750, 766, 766, 795, 795, 832, 832, 854, 854, 906, 906, 940, 940, 990, 990, 1006, 1006, 1197, 1197, 1200, 1200, 1232, 1232, 1255, 1255, 1276, 1276, 1287, 1287, 1476, 1476, 1498, 1498, 1585, 1585, 1612, 1612, 1648, 1648, 1704, 1704, 3172, 3172, 3181, 3181, 3401, 3401, 3417, 3417, 3445, 3445, 3448, 3448, 3468, 3468, 3471, 3471], "q = (1/2, 1/2, 1/2)": [92, 92, 117, 117, 120, 120, 128, 128, 156, 156, 181, 181, 186, 186, 204, 204, 220, 220, 233, 233, 240, 240, 253, 253, 385, 385, 415, 415, 419, 419, 429, 429, 444, 444, 520, 520, 587, 587, 598, 598, 616, 616, 636, 636, 654, 654, 665, 665, 742, 742, 755, 755, 770, 770, 782, 782, 822, 822, 824, 824, 914, 914, 925, 925, 995, 995, 1002, 1002, 1194, 1194, 1205, 1205, 1242, 1242, 1257, 1257, 1271, 1271, 1288, 1288, 1485, 1485, 1485, 1485, 1597, 1597, 1610, 1610, 1645, 1645, 1703, 1703, 3170, 3170, 3180, 3180, 3403, 3403, 3414, 3414, 3446, 3446, 3446, 3446, 3470, 3470, 3470, 3470], "q = (1/2, 1/2, 0)": [95, 95, 119, 119, 121, 121, 133, 133, 153, 153, 163, 163, 187, 187, 198, 198, 220, 220, 230, 230, 250, 250, 262, 262, 384, 384, 416, 416, 424, 424, 428, 428, 438, 438, 524, 524, 588, 588, 597, 597, 622, 622, 631, 631, 648, 648, 668, 668, 746, 746, 755, 755, 765, 765, 786, 786, 820, 820, 826, 826, 914, 914, 928, 928, 991, 991, 1006, 1006, 1195, 1195, 1200, 1200, 1246, 1246, 1253, 1253, 1277, 1277, 1285, 1285, 1476, 1476, 1494, 1494, 1597, 1597, 1610, 1610, 1645, 1645, 1703, 1703, 3160, 3160, 3188, 3188, 3402, 3402, 3415, 3415, 3446, 3446, 3446, 3446, 3469, 3469, 3470, 3470], "q = (0, 1/2, 0)": [106, 106, 123, 123, 138, 138, 142, 142, 154, 154, 162, 162, 181, 181, 201, 201, 211, 211, 226, 226, 246, 246, 258, 258, 384, 384, 416, 416, 422, 422, 429, 429, 438, 438, 524, 524, 590, 590, 594, 594, 614, 614, 636, 636, 656, 656, 668, 668, 747, 747, 750, 750, 771, 771, 779, 779, 814, 814, 830, 830, 912, 912, 939, 939, 990, 990, 1004, 1004, 1195, 1195, 1200, 1200, 1247, 1247, 1256, 1256, 1266, 1266, 1292, 1292, 1479, 1479, 1487, 1487, 1594, 1594, 1615, 1615, 1646, 1646, 1703, 1703, 3159, 3159, 3188, 3188, 3403, 3403, 3415, 3415, 3446, 3446, 3447, 3447, 3470, 3470, 3470, 3470], "q = (0, 1/2, 1/2)": [109, 109, 111, 111, 119, 119, 146, 146, 149, 149, 181, 181, 181, 181, 196, 196, 231, 231, 233, 233, 243, 243, 248, 248, 384, 384, 415, 415, 418, 418, 428, 428, 437, 437, 523, 523, 587, 587, 597, 597, 622, 622, 629, 629, 664, 664, 665, 665, 746, 746, 749, 749, 773, 773, 778, 778, 819, 819, 825, 825, 914, 914, 933, 933, 993, 993, 1002, 1002, 1192, 1192, 1203, 1203, 1246, 1246, 1253, 1253, 1279, 1279, 1286, 1286, 1475, 1475, 1492, 1492, 1598, 1598, 1611, 1611, 1646, 1646, 1703, 1703, 3168, 3168, 3181, 3181, 3403, 3403, 3414, 3414, 3446, 3446, 3446, 3446, 3470, 3470, 3470, 3470]}, "dispersion_cm-1": {"(ζ, 0, 0)": {"ζ = 0": [0, 0, 0, 110, 110, 116, 123, 144, 152, 153, 172, 183, 184, 202, 208, 208, 209, "…", 3447, 3468, 3468, 3471, 3472], "ζ = 1/4*": [37, 45, 63, 97, 106, 123, 125, 145, 146, 163, 170, 177, 185, 191, 203, "…", 3448, 3468, 3468, 3471, 3472], "ζ = 1/2": [58, 76, 86, 93, 103, 121, 126, 138, 159, 162, 167, 174, 177, 184, 195, "…", 3448, 3468, 3468, 3471, 3472]}, "(0, ζ, 0)": {"ζ = 0": [0, 0, 0, 110, 111, 116, 123, 144, 152, 154, 169, 183, 184, 202, 208, 209, 209, "…", 3447, 3447, 3468, 3468, 3471, 3471], "ζ = 1/4*": [63, 78, 96, 112, 115, 125, 134, 138, 155, 162, 166, 175, 186, 188, 195, "…", 3447, 3469, 3469, 3470, 3471], "ζ = 1/2": [106, 106, 123, 123, 138, 138, 142, 142, 154, 154, 162, 162, 181, 181, 201, 201, 211, 211, 226, 226, 246, 246, 258, 258, 384, 384, 416, 416, 422, 422, "…", 3415, 3415, 3446, 3446, 3447, 3447, 3470, 3470, 3470, 3470]}, "(0, 0, ζ)": {"ζ = 0": [0, 0, 0, 110, 110, 116, 123, 144, 152, 153, 174, 183, 184, 202, 208, 208, 209, "…", 3447, 3447, 3468, 3468, 3471, 3471], "ζ = 1/4*": [32, 39, 66, 95, 101, 126, 128, 145, 150, 162, 171, 180, 186, 191, 206, "…", 3447, 3447, 3468, 3468, 3471, 3471], "ζ = 1/2": [63, 63, 77, 77, 120, 120, 133, 133, 164, 164, 171, 171, 183, 183, 203, 203, 217, 217, 230, 230, 248, 248, 269, 269, 388, 388, 411, 411, 419, 419, "…", 3416, 3416, 3445, 3445, 3447, 3447, 3468, 3468, 3471, 3471]}}, "density_of_states": {"bin_width_cm-1": 200, "percent_of_modes": [14, 10, 13, 14, 10, 4, 9, 6, 6, 0, 0, 0, 0, 0, 0, 4, 0, 11]}, "mean_frequency_cm-1": 1130, "mean_frequency_by_element_cm-1": {"Li": 417, "C": 962, "N": 616, "H": 1735}, "debye_temperature_of_the_mean_frequency_K": 2167, "widest_gap_cm-1": 1450, "branch_groups": [{"branches": 24, "range_cm-1": [0, 276], "kinetic_energy_percent": {"N": 75, "C": 10}}, {"branches": 2, "range_cm-1": [382, 394], "kinetic_energy_percent": {"Li": 87}}, {"branches": 10, "range_cm-1": [404, 528], "kinetic_energy_percent": {"Li": 81, "N": 13}}, {"branches": 12, "range_cm-1": [575, 685], "kinetic_energy_percent": {"N": 45, "H": 45}}, {"branches": 12, "range_cm-1": [715, 860], "kinetic_energy_percent": {"H": 62, "C": 24, "N": 13}}, {"branches": 2, "range_cm-1": [893, 915], "kinetic_energy_percent": {"H": 63, "N": 30}}, {"branches": 2, "range_cm-1": [925, 973], "kinetic_energy_percent": {"H": 51, "N": 41}}, {"branches": 4, "range_cm-1": [987, 1017], "kinetic_energy_percent": {"N": 58, "H": 37}}, {"branches": 4, "range_cm-1": [1187, 1216], "kinetic_energy_percent": {"H": 72, "N": 18, "C": 10}}, {"branches": 8, "range_cm-1": [1227, 1297], "kinetic_energy_percent": {"H": 67, "N": 26}}, {"branches": 4, "range_cm-1": [1456, 1517], "kinetic_energy_percent": {"C": 49, "H": 34, "N": 17}}, {"branches": 4, "range_cm-1": [1583, 1638], "kinetic_energy_percent": {"C": 61, "N": 20, "H": 19}}, {"branches": 2, "range_cm-1": [1645, 1653], "kinetic_energy_percent": {"H": 88}}, {"branches": 2, "range_cm-1": [1703, 1705], "kinetic_energy_percent": {"H": 89}}, {"branches": 4, "range_cm-1": [3155, 3194], "kinetic_energy_percent": {"H": 94}}, {"branches": 4, "range_cm-1": [3399, 3428], "kinetic_energy_percent": {"H": 92}}, {"branches": 4, "range_cm-1": [3445, 3448], "kinetic_energy_percent": {"H": 94}}, {"branches": 4, "range_cm-1": [3468, 3472], "kinetic_energy_percent": {"H": 94}}], "zero_point_energy_meV_per_atom": 210.1, "vibrational_free_energy_meV_per_atom": {"50 K": 210, "100 K": 209, "200 K": 205, "298 K": 198, "600 K": 154, "1000 K": 58}, "vibrational_entropy_J_per_K_mol_atoms": {"50 K": 0.5, "100 K": 2.1, "200 K": 5.8, "298 K": 9.2, "600 K": 18.4, "1000 K": 27.5}, "isochoric_heat_capacity_J_per_K_mol_atoms": {"50 K": 1.3, "100 K": 3.6, "200 K": 7.2, "298 K": 10.2, "600 K": 16.0, "1000 K": 19.5}, "isochoric_specific_heat_at_298_K_J_per_g_K": 1.41, "mean_on_site_force_constant_N_per_m": {"Li": 78, "C": 863, "N": 658, "H": 258}, "rms_displacement_along_one_axis_at_298_K_Å": {"Li": 0.128, "C": 0.104, "N": 0.122, "H": 0.173}, "rms_displacement_along_one_axis_at_0_K_Å": {"Li": 0.084, "C": 0.057, "N": 0.068, "H": 0.133}, "rms_displacement_by_axis_at_298_K_Å": {"Li": {"a": 0.13, "b": 0.13, "c": 0.124}, "C": {"a": 0.105, "b": 0.109, "c": 0.098}, "N": {"a": 0.128, "b": 0.13, "c": 0.107}, "H": {"a": 0.176, "b": 0.184, "c": 0.154}}}, "ground_state": {"method": "r²SCAN+rVV10", "program": "dft", "energy_above_hull_meV_per_atom": 10, "magnetic_order": "none"}, "notes_on_the_results": {"notes": ["The zone's boundary is listed only where a wave doubles the cell. The softest mode there has 64% of its kinetic energy on N, 18% on C and 12% on Li, and moves the atoms mostly along c."]}, "run_times": {"this_property": ["r²SCAN+rVV10 single point, 357 runs: from 6 s (36 atoms, 64 k-points) to 65 s (144 atoms, 16 k-points) on 16 vCPUs, summing to 2.8 h.", "r²SCAN DFPT permittivity and Born charges with their ground state (36 atoms, 36 k-points, further k-points of its own for the field's response): 15 s on 16 vCPUs (AMD EPYC).", "phonopy, phonon spectrum and thermal properties from given force constants (36 atoms): 49 s on 4 vCPUs (Intel Xeon).", "phonopy, phonon density of states from given force constants (36 atoms): 12 s on 4 vCPUs (Intel Xeon).", "phonopy, phonon dispersion from given force constants (36 atoms): 2 s on 4 vCPUs (Intel Xeon).", "Together these used 46 vCPU-hours."]}}